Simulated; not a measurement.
{"property": "segregation of a dopant, solute or vacancy to a planar fault", "host": "Au", "host_structure": "fcc", "fault": "coherent twin boundary on (1 1 1)", "guest": "Cr on a site of Au", "series": ["Guests on sites of Au at the coherent twin boundary on (1 1 1) in fcc Au"], "definition": "A segregation energy is that of the cell with the guest at a site, less that with it at the reference, 7.2 Å from the fault's middle. A negative one means that the fault binds the guest.", "method": "r²SCAN, with plane waves and PAW, in a fixed periodic cell of 168 sites, in which the faults lie 17 Å apart and the guest 10.1 Å from its images. The learned potential PET-MAD, which knows no charge, relaxed 12 starts, with the guest or its neighbours pushed off each site. r²SCAN relaxed every atom, from each ideal site, keeping each start's symmetry. The plane waves faded out smoothly about a cutoff of 480 eV, with Gaussian smearing of 0.2 eV, and energies are taken to zero width. It was relaxed on 4×4×1 k-points, and its energy is on 6×6×2. The DFT code's search for lower electronic states ran on each final structure, on the coarser mesh, and included magnetic ones. PBEsol and RPBE repeated the main sites as single points on r²SCAN's structures, at 390 and 390 eV. The structures were scaled by 0.990 for PBEsol and 1.018 for RPBE, which brings the pure host to that functional's own volume. There is no spin–orbit coupling, and no vibration or temperature. Neighbours are listed out to 3.56 Å, or to 1.22 times the nearest one's distance if that is more.", "known_errors": "No segregation energy has been checked directly. The changes that they imply in an intrinsic fault's energy missed their check against four measured alloys of Cu and Ag, with 5 to 10% of solute: all fell, as measured, but the median error was 75% (8 mJ/m²), and the three of Cu fell too far. Wider or longer cells, or denser k-meshes, moved the energies of ten substitutional solutes in nonmagnetic elemental metals by 0.005 eV (5%) on average, and at most by 0.02. Larger cells weren't tried in compounds. A search with three times the starts and no symmetry changed one of 13 cases drawn at random, none of them an interstitial, by over 0.01 eV. That was Ni in TiN, by 0.06, which can leave its site in several directions. A metal's expansion is an estimate, corrected by the finer mesh's stress and a guessed stiffness, and can differ by 0.05 Å from its relaxed structure's.", "segregation_energy_on_the_site_nearest_the_fault's_middle_eV": {"r2SCAN": 0.032, "PBEsol": 0.04, "RPBE": 0.026}, "agreement": "The methods agree on the sign. They span 0.014, or 43% of their mean size.", "lowest_site_near_the_fault": {"height_ang": -2.39, "segregation_energy_eV": {"r2SCAN": 0.007, "PBEsol": 0.011, "RPBE": 0.007}}, "sites": [{"height_ang": 0.0, "segregation_energy_eV": {"r2SCAN": 0.032, "PBEsol": 0.04, "RPBE": 0.026}, "r2SCAN": {"without_the_guest": {"stacking": "hexagonal", "neighbours_ang": "6 Au at 2.916, 6 Au at 2.927", "bader_charge_e": 0.0}, "neighbours_ang": "6 Au at 2.885, 6 Au at 2.896", "move_off_the_site_ang": 0.0, "bader_charge_e": 1.02, "moment_muB": 3.85, "segregation_on_the_coarser_mesh_eV": 0.024}}, {"height_ang": -2.39, "segregation_energy_eV": {"r2SCAN": 0.007, "PBEsol": 0.011, "RPBE": 0.007}, "r2SCAN": {"without_the_guest": {"stacking": "cubic", "neighbours_ang": "9 Au at 2.916, 3 Au at 2.927", "bader_charge_e": 0.0}, "neighbours_ang": "9 Au at 2.886, 3 Au at 2.893", "move_off_the_site_ang": 0.0, "bader_charge_e": 1.03, "moment_muB": 3.84, "segregation_on_the_coarser_mesh_eV": 0.003}}, {"height_ang": -4.78, "segregation_energy_eV": {"r2SCAN": -0.001}, "r2SCAN": {"without_the_guest": {"stacking": "cubic", "neighbours_ang": "12 Au at 2.917", "bader_charge_e": 0.0}, "neighbours_ang": "12 Au at 2.887", "move_off_the_site_ang": 0.0, "bader_charge_e": 1.03, "moment_muB": 3.84, "segregation_on_the_coarser_mesh_eV": -0.002}}, {"height_ang": -7.16, "role": "the reference", "stands_at_eV": 0.0, "r2SCAN": {"without_the_guest": {"stacking": "cubic", "neighbours_ang": "12 Au at 2.917", "bader_charge_e": 0.0}, "neighbours_ang": "12 Au at 2.886", "move_off_the_site_ang": 0.0, "bader_charge_e": 1.03, "moment_muB": 3.83}}], "change_in_the_fault's_energy_for_each_percent_of_those_sites_mJ_per_m2": {"about": "It's an estimate for dilute guests spread at random, with no segregation. One part sums the energies on the 3 atomic planes of Au nearest the fault, and is uncertain by about 0.3, from the reference alone. The other is from the clean fault's energies in the DFT code under biaxial strains of ±2%, as each per cent changes the lattice by −0.035%, taken as alike along all axes.", "r2SCAN": 0.7, "its_parts": {"from_the_sites": 1.0, "from_the_lattice": -0.3}}, "relaxation_volume_at_the_reference_from_the_cell's_pressure_r2SCAN_ang3": -1.8, "clean_fault_r2SCAN": {"energy_mJ_per_m2": 15.0, "expansion_along_the_normal_ang": 0.02, "volume_for_each_site_ang3": 17.57}, "perfect_crystal_r2SCAN": {"space_group": "Fm-3m (225)", "unstrained_cell_to_which_the_indices_refer": {"a_ang": 4.124, "b_ang": 4.124, "c_ang": 4.124, "alpha": 90.0, "beta": 90.0, "gamma": 90.0}, "bulk_modulus_at_fixed_shape_and_sites_GPa": 154}, "structures_r2SCAN": {"about": "The atoms are those nearest the guest, in Å from it, with z along the fault's normal.", "cell_ang": [[8.749, -5.051, 0.0], [0.0, 10.103, 0.0], [0.0, 0.0, 33.4]], "at_a_height_of_0.0_ang": ["Cr 0.000 0.000 0.000", "Au 1.441 2.500 0.000", "Au 2.885 -0.002 0.000", "Au -1.445 -2.497 0.000", "Au 1.445 -2.497 0.000", "Au -2.885 -0.002 0.000", "Au -1.441 2.500 0.000", "Au 1.444 0.834 -2.368", "Au 1.444 0.834 2.368", "Au 0.000 -1.667 -2.368", "Au 0.000 -1.667 2.368", "Au -1.444 0.834 -2.368", "Au -1.444 0.834 2.368", "Au -2.919 -1.685 -2.392", "Au -2.919 -1.685 2.392", "Au 2.919 -1.685 -2.392", "Au 2.919 -1.685 2.392", "Au 0.000 3.370 -2.392", "Au 0.000 3.370 2.392", "Au 4.372 2.524 0.000", "Au 0.000 -5.049 0.000", "Au -4.372 2.524 0.000", "Au 2.916 3.366 -2.389", "Au 2.916 3.366 2.389", "Au 4.373 0.842 -2.389", "Au 4.373 0.842 2.389", "Au -1.457 -4.208 -2.389", "Au -1.457 -4.208 2.389", "Au 1.457 -4.208 -2.389", "Au 1.457 -4.208 2.389"], "at_the_reference": ["Cr 0.000 0.000 0.000", "Au 1.443 2.499 0.000", "Au 2.885 0.000 0.000", "Au -1.443 -2.499 0.000", "Au 1.443 -2.499 0.000", "Au -2.885 0.000 0.000", "Au -1.443 2.499 0.000", "Au -1.444 -0.834 2.356", "Au 1.444 -0.834 2.356", "Au 0.000 1.667 2.356", "Au 1.444 0.833 -2.357", "Au 0.000 -1.667 -2.357", "Au -1.444 0.833 -2.357", "Au 2.921 1.686 2.383", "Au -2.921 -1.686 -2.383", "Au 0.000 -3.373 2.383", "Au 2.921 -1.686 -2.383", "Au -2.921 1.686 2.383", "Au 0.000 3.373 -2.383", "Au 1.457 0.841 4.756", "Au 0.000 -1.682 4.756", "Au -1.457 0.841 4.756", "Au -4.371 -0.841 2.376", "Au 2.914 3.365 -2.376", "Au -2.914 -3.365 2.376", "Au 4.371 0.841 -2.376", "Au -1.457 -0.841 -4.757", "Au -1.457 -4.206 -2.376", "Au 1.457 -0.841 -4.757", "Au 2.914 -3.365 2.376"]}, "run_times": ["r²SCAN relaxation of the perfect crystal, in the DFT code (1 atoms): 12 s on 8 vCPUs (AMD EPYC).", "r²SCAN relaxation of a fault, with single points of it and of the perfect crystal, in the DFT code, in which at least one calculation stopped for want of memory (14 atoms): 429 s on 16 vCPUs (AMD EPYC).", "a search of a guest's sites and forms on the learned potential PET-MAD (168 atoms): 50 s on 16 vCPUs (AMD EPYC).", "r²SCAN runs of the wide cell without a guest, in the DFT code, 2 runs (168 atoms): 145 to 431 s each on 16 vCPUs (AMD EPYC, Intel Xeon).", "r²SCAN relaxation and single point of a guest at one site, in the DFT code (168 atoms): 51 s on one H100.", "r²SCAN relaxation and single point of a guest at one site, in the DFT code (168 atoms): 1,377 s on 16 vCPUs (Intel Xeon).", "r²SCAN relaxation and single point of a guest at one site, in the DFT code, 2 runs (168 atoms): 1,280 to 1,284 s each on 32 vCPUs (AMD EPYC 9755).", "PBEsol search for the perfect crystal's volume, in the DFT code (1 atoms): 5 s on 8 vCPUs (AMD EPYC).", "PBEsol single points on r²SCAN's structures, in the DFT code, 3 runs (168 atoms): 797 to 1,051 s each on 16 vCPUs (Intel Xeon, Intel Xeon 6975P-C).", "RPBE search for the perfect crystal's volume, in the DFT code (1 atoms): 5 s on 8 vCPUs (AMD EPYC).", "RPBE single points on r²SCAN's structures, in the DFT code, 3 runs (168 atoms): 879 to 1,179 s each on 16 vCPUs (AMD EPYC, Intel Xeon)."]}